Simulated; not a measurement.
{"material": "amorphous Zr₅₀Nb₂₉Ta₂₁", "family": "amorphous metals", "design": {"base": "Zr", "second": "Nb", "second_percent": 29, "third": "Ta", "third_percent": 21, "fourth": null, "fourth_percent": 0}, "nominal_atomic_percent": {"Nb": 29.0, "Ta": 21.0, "Zr": 50.0}, "method": "One cell of this glass, which learned potentials quenched from the melt and DFT then relaxed. One cell's values scatter about the glass's. So fast a quench leaves more disorder than a real glass has, and the composition may really crystallise or unmix. VASP then calculated the cells in r²SCAN at one k-point, without spin. A cell counts as relaxed if no force is over 0.15 eV/Å. For the moduli, our DFT code relaxed the atoms of this cell further, to a tolerance of 0.01 eV/Å, in r²SCAN at one k-point, at VASP's volume and with spin treated as in VASP. No atom moved by more than 0.04 Å. Our DFT code then relaxed the atoms again under each of six strains, at ±1%. A cell gives no moduli if an atom then moves by over 0.15 Å. One k-point is coarse for a metal, so a finer mesh could move the moduli either way. The moduli are Voigt's averages, an upper bound. Neighbours are counted within the mean of their solid-angle shells, and their means are over the atoms. The mean bond length averages each kind of bond's median. The formation energy is from the elements' crystals and molecules, whose runs had their own cutoff and k-meshes, with no correction.", "check_against_measurements": {"summary": "Against measurements on amorphous metals, this method's mean error, and its root-mean-square error in a change, were: density 3% high and 9% (31 cases); Young's modulus 9% low and 17% (58 cases, and 2 with no value). Over amorphous materials of all sorts, they were 1% high and 2% for 50 bond lengths, and 1% high and 13% for 53 coordination numbers. No formation energy or thermal conductivity was compared. Magnetisations were compared almost only for alloys rich in Fe, Co and Ni. The spins start parallel, so a dilute alloy can keep a moment here and really be no ferromagnet, as Co₄₅Y₅₅ did, with 0.12 T. Moduli for which DFT relaxed the atoms under strain, as here, weren't compared with measurements. In those that were, a learned potential proposed how the atoms shift, which relaxes them less fully, and so gives stiffer values. So this record's method is probably further below measured moduli, on average, than that comparison shows.", "properties": {"density": {"bar": "missed, with an error in a change of 9%, against a bar of 5.5% and 80% for predicting no change", "least_change_taken_as_resolved": "10%"}, "Young's modulus": {"bar": "unchecked", "least_change_taken_as_resolved": "22%"}}}, "known_limit": "The mean bond length averages each kind of bond's median length, by their numbers. So it isn't a true mean, and can't show a tail of long bonds.", "atoms_in_the_cell": {"Nb": 29, "Ta": 21, "Zr": 50}, "density_g_per_cm3": 8.823, "youngs_modulus_gpa": 63.648, "mean_coordination": 12.66, "mean_bond_length_angstrom": 3.113, "formation_energy_ev_per_atom": 0.178, "bulk_modulus_gpa": 118.252, "shear_modulus_gpa": 22.566, "failures": [], "structure_from_the_learned_potential": {"cubic_cell_side_angstrom": 12.794, "positions_angstrom": {"Nb": [[11.704, 0.367, 12.589], [6.409, 9.576, 5.419], [4.72, 4.988, 8.139], [8.92, 6.774, 6.728], [12.365, 7.783, 1.955], [2.491, 4.416, 3.824], [12.103, 0.865, 9.899], [7.408, 7.138, 1.389], [9.707, 2.455, 3.433], [1.675, 11.708, 3.87], [6.93, 2.289, 2.951], [9.807, 6.534, 2.177], [12.639, 1.438, 7.173], [4.692, 6.957, 3.546], [3.515, 11.879, 1.99], [5.186, 11.1, 7.345], [0.331, 8.411, 9.462], [0.644, 5.029, 5.84], [7.481, 3.988, 7.495], [6.052, 12.692, 1.467], [11.432, 2.543, 1.378], [0.744, 2.449, 11.776], [5.657, 4.795, 2.142], [11.583, 6.357, 10.604], [9.035, 5.855, 11.672], [5.804, 10.237, 9.958], [7.127, 10.019, 0.351], [5.208, 2.623, 10.177], [11.343, 9.372, 7.266]], "Ta": [[1.372, 7.161, 4.097], [10.756, 3.216, 11.312], [11.688, 5.367, 0.386], [7.932, 7.788, 4.174], [4.843, 7.437, 0.751], [3.297, 6.244, 5.965], [12.643, 9.665, 4.038], [9.749, 4.932, 8.983], [12.529, 11.774, 5.838], [9.925, 2.185, 8.518], [6.242, 5.29, 12.047], [7.503, 12.048, 6.221], [2.856, 3.873, 10.048], [8.527, 10.589, 10.61], [1.142, 3.577, 1.466], [2.031, 6.209, 8.524], [6.129, 2.614, 0.284], [4.324, 12.455, 9.733], [8.781, 1.4, 0.756], [9.502, 0.478, 10.806], [6.185, 6.58, 6.127]], "Zr": [[8.002, 4.954, 4.246], [2.612, 1.513, 4.943], [7.742, 9.448, 7.851], [9.639, 10.239, 5.311], [2.648, 11.986, 6.829], [2.142, 6.234, 1.489], [0.459, 11.311, 8.598], [9.739, 8.074, 9.483], [7.043, 6.217, 9.147], [10.173, 8.394, 12.55], [3.998, 2.151, 2.368], [11.206, 12.459, 2.993], [5.079, 3.811, 5.127], [3.577, 9.412, 4.958], [1.147, 5.425, 11.423], [8.672, 4.16, 1.087], [1.245, 8.685, 6.673], [2.896, 9.805, 9.476], [7.679, 2.078, 5.748], [11.452, 10.619, 10.837], [4.956, 1.468, 7.259], [11.851, 6.532, 7.632], [1.141, 0.703, 1.596], [7.915, 3.115, 10.634], [4.26, 10.381, 12.364], [10.147, 11.808, 8.192], [6.933, 8.052, 11.307], [9.665, 9.435, 2.53], [1.522, 11.824, 11.6], [2.5, 3.453, 7.124], [5.098, 12.522, 4.494], [10.182, 0.71, 5.7], [2.11, 1.213, 9.228], [3.594, 1.128, 12.258], [7.321, 0.307, 8.789], [4.604, 8.116, 7.886], [10.522, 3.981, 6.181], [12.629, 10.614, 1.15], [5.757, 9.742, 2.646], [2.458, 9.141, 2.073], [1.121, 8.445, 12.137], [11.955, 4.915, 3.27], [9.444, 11.493, 0.46], [12.662, 2.184, 4.253], [3.899, 6.907, 10.775], [6.649, 0.016, 11.6], [11.076, 7.375, 4.803], [8.104, 12.233, 3.372], [12.653, 3.778, 8.912], [3.669, 4.209, 0.004]]}}, "structure_relaxed_by_dft": {"cubic_cell_side_angstrom": 12.767, "positions_angstrom": {"Nb": [[11.704, 0.348, 12.561], [6.314, 9.63, 5.361], [4.711, 5.107, 8.094], [8.896, 6.823, 6.722], [12.326, 7.802, 1.963], [2.44, 4.389, 3.794], [12.124, 0.791, 9.812], [7.378, 7.147, 1.363], [9.699, 2.598, 3.341], [1.657, 11.652, 3.894], [6.962, 2.301, 2.953], [9.756, 6.464, 2.23], [12.704, 1.282, 7.106], [4.664, 6.984, 3.487], [3.476, 11.956, 2.081], [5.211, 11.127, 7.343], [0.407, 8.419, 9.42], [0.667, 4.9, 5.813], [7.479, 3.907, 7.509], [5.878, 12.66, 1.498], [11.329, 2.563, 1.379], [0.696, 2.358, 11.708], [5.647, 4.802, 2.184], [11.618, 6.288, 10.489], [9.017, 5.879, 11.626], [5.904, 10.341, 10.011], [7.275, 9.958, 0.372], [5.226, 2.584, 10.169], [11.271, 9.292, 7.266]], "Ta": [[1.332, 7.168, 4.112], [10.772, 3.234, 11.279], [11.62, 5.464, 0.366], [7.879, 7.883, 4.158], [4.784, 7.401, 0.758], [3.263, 6.271, 5.928], [12.607, 9.647, 4.058], [9.735, 4.903, 8.897], [12.425, 11.638, 5.869], [9.897, 2.169, 8.431], [6.205, 5.266, 11.991], [7.472, 12.082, 6.192], [2.902, 3.833, 10.102], [8.543, 10.583, 10.563], [1.074, 3.469, 1.47], [2.024, 6.189, 8.564], [6.106, 2.641, 0.309], [4.397, 12.503, 9.716], [8.761, 1.392, 0.733], [9.529, 0.484, 10.768], [6.114, 6.655, 6.055]], "Zr": [[7.96, 5.007, 4.255], [2.536, 1.523, 4.933], [7.708, 9.466, 7.792], [9.586, 10.265, 5.354], [2.693, 11.992, 6.822], [2.03, 6.179, 1.516], [0.603, 11.224, 8.589], [9.642, 7.993, 9.418], [7.002, 6.163, 9.082], [10.124, 8.325, 12.491], [3.981, 2.218, 2.44], [11.127, 12.471, 2.963], [5.08, 3.844, 5.157], [3.521, 9.4, 4.952], [1.105, 5.264, 11.351], [8.616, 4.19, 1.03], [1.237, 8.639, 6.673], [3.042, 9.745, 9.637], [7.714, 2.125, 5.689], [11.464, 10.518, 10.816], [5.021, 1.499, 7.262], [11.862, 6.506, 7.504], [1.079, 0.61, 1.601], [7.946, 3.09, 10.668], [4.357, 10.405, 12.452], [10.214, 11.783, 8.173], [6.815, 8.017, 11.259], [9.678, 9.417, 2.529], [1.549, 11.675, 11.596], [2.619, 3.472, 7.189], [5.083, 12.549, 4.523], [10.098, 0.714, 5.622], [2.116, 1.184, 9.261], [3.57, 1.138, 12.298], [7.36, 0.39, 8.788], [4.565, 8.142, 7.853], [10.497, 3.986, 6.093], [12.568, 10.511, 1.097], [5.676, 9.731, 2.59], [2.456, 9.169, 2.017], [1.063, 8.276, 12.121], [11.979, 4.942, 3.26], [9.544, 11.443, 0.451], [12.603, 2.174, 4.207], [3.874, 6.833, 10.804], [6.693, 0.042, 11.67], [10.97, 7.378, 4.785], [8.052, 12.154, 3.312], [12.613, 3.7, 8.799], [3.623, 4.23, 0.119]]}}, "run_times": ["tight r²SCAN relaxation in our DFT code, 5 runs (100 atoms): 34 to 229 s each on 16 vCPUs (AMD EPYC, Intel Xeon).", "r²SCAN relaxations in our DFT code at a strain of each sign, 21 runs (100 atoms): 71 to 256 s each on 16 vCPUs (AMD EPYC, Intel Xeon)."]}